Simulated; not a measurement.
{"formula": "Cu4CdZnSn2S8", "space_group": "P-42m", "property": "Mössbauer parameters", "of": {"nucleus": "119Sn"}, "method": {"name": "r²SCAN", "program": "dft", "known_error": "In our tests its isomer shifts missed 27 measured ones by 0.12 mm/s on average, and its splittings were typically a quarter off, and too large for tin(II)."}, "notes": ["The parameters are for atoms at rest. Velocities are for the γ ray of 23.87 keV. The splitting has the sign of eQVzz, for the excited level's tabulated quadrupole moment Q of −132 mb (Stone, IAEA, INDC(NDS)-0833, 2021). A site's number counts its element's sites in the structure's order.", "The isomer shift is against CaSnO₃ or SnO₂, from the density at the nucleus by a straight line that is fitted to the measured shifts of 27 sites. How well it ranks similar crystals hasn't been tested.", "Spin–orbit coupling is left out, which can move the gradients at and beside Sn. In our tests it moved some heavy elements' by next to nothing, and Bi's in Bi₂Se₃ by over half.", "The remaining notes are on the crystal's structure and ground state.", "The ground state's two gaps alone don't show whether spin–orbit coupling has inverted the bands.", "r²SCAN puts Cu's and Ag's filled d levels too high, so such a compound's gap is typically 0.6 to 1.1 eV too narrow, and can close."], "values": {"sites": {"Sn1": {"isomer_shift_mm_per_s": 1.63, "quadrupole_splitting_mm_per_s": -0.23, "Vzz_1e21_V_per_m2": 2.77, "asymmetry": 0, "Vzz_axis": "along c"}, "Sn2": {"isomer_shift_mm_per_s": 1.63, "quadrupole_splitting_mm_per_s": 0.23, "Vzz_1e21_V_per_m2": -2.74, "asymmetry": 0, "Vzz_axis": "along c"}}, "mean_isomer_shift_mm_per_s": 1.63}, "structure": {"cell": {"a": 5.488, "c": 10.894}, "sites": [["Cu", "4m", 0, 0.5, 0.256], ["Cd", "1a", 0, 0, 0], ["Zn", "1b", 0.5, 0.5, 0.5], ["Sn", "1c", 0, 0, 0.5], ["Sn", "1d", 0.5, 0.5, 0], ["S", "4n", 0.2569, 0.2569, 0.142], ["S", "4n", 0.2558, 0.2558, 0.6303]], "relaxed_in": "r²SCAN", "starting_structure": "a calculated one from the Materials Project"}, "ground_state": {"method": "r²SCAN", "program": "dft", "energy_above_hull_meV_per_atom": 10, "magnetic_order": "none"}, "notes_on_the_results": {"notes": ["By Löwdin's projections, Sn1's valence shell holds 1.24 s and 1.95 p electrons, of which the p orbital along the axis of Vzz holds 0.63 electrons, and the two across it 0.66 each on average; Sn2's valence shell holds 1.25 s and 1.97 p electrons, of which the p orbital along the axis of Vzz holds 0.65 electrons, and the two across it 0.66 each on average. These counts move charge from anions to cations, so they compare only between sites with like neighbours, and to about 0.03 electron. In our tests an imbalance of under 0.2 electron followed the gradient poorly. In a few test crystals an s electron was worth about +3.6 mm/s of shift, and a p electron −0.4."]}, "run_times": {"this_property": ["r²SCAN single point with electric field gradients (16 atoms, 128 k-points): 25 s on 4 vCPUs (AMD EPYC).", "r²SCAN single point (16 atoms, 128 k-points): 35 s on 4 vCPUs (AMD EPYC).", "Together these used 4.0 vCPU-minutes."]}}